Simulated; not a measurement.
{"formula": "MgZnSeS", "space_group": "P3m1", "property": "point defect", "of": {"defect": "Se on S's site"}, "method": {"name": "HSE06 supercell at one k-point, with the atoms held where r²SCAN left them after a search in PBEsol, and corrected for its size", "program": "VASP 6.6.1, with our DFT code for the band gap and the permittivities, and pydefect 0.10.1 for the correction", "known_error": "This sort of defect wasn't checked systematically, but donors' levels deeper than 0.1 eV were 0.3 eV from measured ones on average, and anion vacancies' 0.5 eV; it binds localised holes less deeply than our study in r²SCAN, by up to 2 eV in the widest gaps."}, "notes": ["Charges from +2 to −2 were calculated, in a supercell of 48 atoms whose images lie 10.4 Å apart. There, at one mean-value k-point, away from Γ, VASP relaxed 17 defect structures with PBEsol, and then, with r²SCAN, the best at each charge that the defect held. A relaxation stops, often at its first step in the second functional, once it is predicted to gain under 4 meV more in the first or 8 meV in the second, and that gain is counted. One that runs out of steps may have up to 50 meV left. The size correction (after Kumagai and Oba) uses a static permittivity of 7.8 to 8.2 by axis.", "An electron that might trap itself beside it wasn't sought. Only the nearest neighbours are listed, so longer bonds may be left out.", "The remaining notes are on the crystal's structure and ground state.", "The gap in r²SCAN is typically 20 to 30% too narrow, by our tests."], "caution": "Some of these results are doubtful; see the notes after them.", "structure": {"cell": {"a": 3.995, "c": 6.586}, "sites": [["Mg", "1a", 0, 0, 0], ["Zn", "1b", "1/3", "2/3", 0.4793], ["Se", "1b", "1/3", "2/3", 0.8512], ["S", "1a", 0, 0, 0.3727]], "relaxed_in": "r²SCAN", "starting_structure": "a calculated one from the Open Quantum Materials Database"}, "values": {"host_band_gap_eV": 2.86, "stable_charges": [0], "transition_levels": []}, "ground_state": {"method": "r²SCAN", "program": "our DFT code", "energy_above_hull_meV_per_atom": 86, "magnetic_order": "none"}, "notes_on_the_results": {"notes": ["VASP then ran HSE06 on three of the defect's structures and on the perfect cell, with the atoms held. Those are the states that were stable in r²SCAN or might become so, and the hybrid hasn't tested any other charge. The valence-band top is the perfect cell's highest level, moved by r²SCAN's step from its k-point to the true top, and the gap of 2.9 eV is HSE06's by our DFT code.", "The defect is neutral at every Fermi level, with no level found in the gap. No positive state was found to be stable in the gap (though the crossing (+2/0) lies only 0.02 eV inside the valence band). No negative state was found to be stable in the gap.", "Counting from the valence-band top, the study from r²SCAN's energies, in the same gap, has (+1/0) at 0.01 eV. That study's energy at a charge of +1 isn't plain r²SCAN's, whose self-interaction tends to spread a carrier. The trapped hole's energy is taken from its orbital, as calculated in the same structure without that carrier.", "At a charge of 0, it has 3 Zn at 2.50 Å and 1 Mg at 2.55 Å, where S had 3 Zn at 2.41 Å and 1 Mg at 2.45 Å.", "HSE06 often makes so wide a gap too narrow, by a few tenths of an eV or, in the widest, by over 2 eV, so levels may lie further from one edge or both than is given, and one just inside the true gap may be missed."]}, "run_times": {"this_property": ["Our DFT code, r²SCAN single point (4 atoms, 144 k-points): 6 s on 4 vCPUs (AMD EPYC).", "Our DFT code, HSE06 single point (4 atoms, 144 k-points): 11 s on 16 vCPUs (AMD EPYC).", "Our DFT code, r²SCAN single point with band energies (4 atoms, 243 k-points, bands at 4 k-points): 6 s on 4 vCPUs (AMD EPYC).", "Our DFT code, r²SCAN DFPT Γ-point phonons, permittivity and Born charges with their ground state (4 atoms, 196 k-points, further k-points of its own for the field's response): 20 s on 4 vCPUs (AMD EPYC).", "pydefect, finite-size charge corrections, 22 runs: 2 to 4 s each on 4 vCPUs, summing to 62 s.", "Its runs, timed or not, include those on the perfect crystal, and the semilocal search for the defect's structures."]}}